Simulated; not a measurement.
{"formula": "Ca6Rh2N", "space_group": "P2_1/c", "property": "plasma frequency and Fermi velocity", "method": {"name": "r²SCAN", "program": "The DFT code and BoltzTraP2 26.3.1", "known_error": "In our tests on 28 metals, its plasma frequencies missed the measured ones by 13% in the median and were mostly too high, most of all in the magnets Fe and FeSn, at 1.7 and 2.6 times the measured."}, "notes": ["BoltzTraP2 interpolated the bands from 960 irreducible k-points. The sums over the Fermi surface are at 300 K, without spin–orbit coupling. The plasma frequency is Drude's, unscreened. All electrons are taken to have one mean free path λ, which isn't calculated. Correlations that make electrons heavier are left out."], "values": {"plasma_frequency_eV": 2.17, "rms_fermi_velocity_1e5_m_per_s": 3.38, "resistivity_times_mean_free_path_1e-16_ohm_m2": 37.7, "lowest_plasma_frequency_eV": 1.62, "highest_plasma_frequency_eV": 2.58, "resistivity_times_mean_free_path_along_best_axis_1e-16_ohm_m2": 27.7, "resistivity_times_mean_free_path_along_worst_axis_1e-16_ohm_m2": 59.7}, "structure": {"cell": {"a": 6.549, "b": 7.356, "c": 11.341, "beta": 124.18}, "sites": [["Ca", "4e", 0.1168, 0.0401, 0.2388], ["Ca", "4e", 0.2113, 0.7063, 0.0594], ["Ca", "4e", 0.3638, 0.1567, 0.0601], ["Rh", "4e", 0.2828, 0.1019, 0.7505], ["N", "2a", 0, 0, 0]], "relaxed_in": "r²SCAN", "starting_structure": "a calculated one from the Alexandria database"}, "ground_state": {"method": "r²SCAN", "program": "dft", "energy_above_hull_meV_per_atom": 45, "magnetic_order": "none"}, "notes_on_the_results": {"notes": ["The plasma frequency is 2.58 eV at 5° from a, 2.21 along b and 1.62 at 5° from the normal to the ab plane, with a root mean square of 2.17. On their own k-mesh, these sums have 0.40 states per eV and atom at the Fermi level.", "The resistivity times λ is 27.7 × 10⁻¹⁶ Ω m² at 4° from a, 37.3 along b and 59.7 at 4° from the normal to the ab plane, with a harmonic mean of 37.7."]}, "run_times": {"this_property": ["r²SCAN single point with band energies, 7 runs (18 atoms, 96 k-points): from 10 s (bands at 54 k-points) to 51 s (bands at 960 k-points) on 16 vCPUs, summing to 3.1 min.", "BoltzTraP2, band interpolation and Boltzmann transport, 4 runs (18 atoms, 6 bands): from 3 s (54 irreducible k-points) to 6 s (960 irreducible k-points) on 4 vCPUs (AMD EPYC), summing to 15 s.", "Together these used 51 vCPU-minutes."]}}